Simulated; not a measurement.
{"formula": "Rh4SiB", "space_group": "C2/c", "property": "electric field gradients and quadrupole couplings", "method": {"name": "r²SCAN", "program": "dft", "known_error": "In our tests on 74 crystals, 83 quadrupole couplings of various elements lay typically 10% from the measured ones, and within 25% four times in five, though small ones can be far off."}, "notes": ["The gradients are for atoms at rest. Vzz is the tensor's principal value of largest size. A coupling is the size of eQVzz/h, for the isotope's tabulated quadrupole moment Q (Stone, IAEA, INDC(NDS)-0833, 2021). A site's number counts its element's sites in the structure's order."], "caution": "Some of these results are doubtful; see the notes after them.", "values": {"sites": {"Rh1": {"Vzz_1e21_V_per_m2": 4.92, "asymmetry": 0.56}, "Rh2": {"Vzz_1e21_V_per_m2": -7.61, "asymmetry": 0.79}, "Si": {"Vzz_1e21_V_per_m2": 0.36, "asymmetry": 0.52}, "B": {"Vzz_1e21_V_per_m2": -0.39, "asymmetry": 0.92, "Vzz_axis": "at 47° to its shortest bond (to Rh)", "isotope": "11B", "quadrupole_coupling_size_MHz": 0.383, "highest_NQR_line_MHz": 0.217}}}, "structure": {"cell": {"a": 6.98, "b": 10.973, "c": 5.323, "beta": 129.28}, "sites": [["Rh", "8f", 0.1795, 0.2326, 0.1988], ["Rh", "8f", 0.2441, 0.02, 0.738], ["Si", "4e", 0, 0.6279, 0.25], ["B", "4e", 0, 0.0927, 0.25]], "relaxed_in": "r²SCAN", "starting_structure": "a calculated one from the Alexandria database"}, "ground_state": {"method": "r²SCAN", "program": "dft", "energy_above_hull_meV_per_atom": 42, "magnetic_order": "none"}, "notes_on_the_results": {"notes": ["By Löwdin's projections, B's p orbital along the axis of Vzz holds 0.86 electrons, and the two across it 0.82 each on average. These counts move charge from anions to cations, so they compare only between sites with like neighbours, and to about 0.03 electron. In our tests an imbalance of under 0.2 electron followed the gradient poorly.", "At Rh1, Rh2 and Si, a coarser mesh of k-points may change the gradient by up to a quarter, or by 0.04 × 10²¹ V/m² where it is small.", "Where the asymmetry is near 1, Vzz's sign and axis say little."]}, "run_times": {"this_property": ["r²SCAN single point with electric field gradients, 2 runs (12 atoms): 15 s (576 k-points) and 16 s (1,152 k-points) on 16 vCPUs.", "r²SCAN single point (12 atoms, 588 k-points): 15 s on 16 vCPUs (AMD EPYC).", "Together these used 12 vCPU-minutes."]}}